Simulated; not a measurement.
{"formula": "Sr6AgZn5", "space_group": "Cmmm", "property": "orbital make-up of the electronic states", "method": {"name": "r²SCAN, with Löwdin's projections of the states", "program": "our DFT code", "known_error": "In our tests on 61 crystals, our DFT code and VASP agreed within 0.05 eV on a centre and 1 point on a share nine times in ten, but another choice of orbitals often changes a share by 10 to 60% of itself, and typically moves a centre by 0.1 eV, or by 0.3 for an early metal's d and 0.7 for a metal's p."}, "notes": ["Our DFT code projects the states on free atoms' orbitals, made orthogonal by Löwdin's method, and our own script averages over energy, so counts and shares are approximate.", "A shell's centre is the mean energy of the middle 80% of its filled states, over all its element's atoms, and its marks are the means around their 10% and 90% points. Its count includes its share of the bonds, so a formally empty shell has one too.", "In our tests against measurement (in arXiv:1505.05245 and arXiv:2007.11150), r²SCAN put the d states of Zn and Cd 1.6 to 3.2 eV too high.", "Energies are from the Fermi level, and states are counted down to −12 eV, or −17 for Zn 3d. A shell may have gaps between its marks, so its centre is a mean and needn't be a level. Weight in a distant band can pull a mark far out, and the centre too.", "Densities of states are of both spins, and are converged to about 5%, except beside narrow peaks and in dips. Those at the Fermi level are averaged over about 0.1 eV, so beside a steep edge they take in its tail.", "The rest of the states lies in shells that aren't named, such as most elements' outer s, or in no orbital, as between the atoms. Most metals' empty p shells aren't projected on, so their neighbours' counts and shares take in part of that weight.", "The empty d shell of Sr is projected on for the shares, and not for the counts.", "The d shell of Sr is wide enough to take in part of the neighbours' states, so its weight at the Fermi level can be too high."], "values": {"filled_shells": {"Ag 4d": {"electrons_per_atom": 9.9, "centre_eV": -4.81, "lower_mark_eV": -4.9, "upper_mark_eV": -4.7}, "Zn 3d": {"electrons_per_atom": 10.0, "centre_eV": -7.18, "lower_mark_eV": -7.2, "upper_mark_eV": -7.1}}, "states_at_the_fermi_level_per_eV_per_atom": 0.66, "mean_states_per_eV_per_atom_in_ranges_from_the_fermi_level": {"−1.5 to 0 eV": 0.56, "−0.3 to 0 eV": 0.77, "0 to 0.3 eV": 0.63, "0 to 1.5 eV": 0.57}, "shares_at_the_fermi_level_percent": {"Sr 4d": 60, "the rest": 39}, "states_at_the_fermi_level_per_eV_per_atom_of_its_element": {"Sr 4d": 0.8, "Ag 4d": 0.03, "Zn 3d": 0.005}}, "structure": {"cell": {"a": 5.497, "b": 16.502, "c": 7.762}, "sites": [["Sr", "4k", 0, 0, 0.2501], ["Sr", "8n", 0, 0.3334, 0.2507], ["Ag", "2b", 0.5, 0, 0], ["Zn", "2c", 0.5, 0, 0.5], ["Zn", "4i", 0, 0.1708, 0], ["Zn", "4j", 0, 0.1657, 0.5]], "relaxed_in": "r²SCAN", "starting_structure": "a calculated one from the Alexandria database"}, "ground_state": {"method": "r²SCAN", "program": "our DFT code", "energy_above_hull_meV_per_atom": 45, "magnetic_order": "none"}, "notes_on_the_results": {"notes": ["Within 1.5 eV of the Fermi level the density of states, per eV and atom and averaged over about 0.1 eV, is highest (0.96) at −0.35 eV. It stays above half of that from −0.83 to +1.23 eV. Within 1.5 eV of the Fermi level it is lowest (0.19) at the lower end of that range."]}, "run_times": {"this_property": ["Our DFT code, r²SCAN single point with density of states, 2 runs (12 atoms, 245 k-points, 1,521-point k-mesh for the density of states): 49 to 50 s each on 16 vCPUs (AMD EPYC).", "Of these, the runs added for the analysis of the shells (methods run: r²SCAN) used 13 vCPU-minutes.", "Of these, the runs added for the analysis of the Fermi level (methods run: r²SCAN) used 13 vCPU-minutes.", "A calculation may also rest on runs that weren't added for it."]}}